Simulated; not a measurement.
{"material": "amorphous Ga₀.₅Si₀.₅O₁.₀₇N₀.₄₆ on InSb", "family": "amorphous insulators on silicon, germanium and other cubic channels", "design": {"channel": "InSb", "host": "Si", "guest": "Ga", "share": 0.5, "nitrogen": 0.3}, "what": "one cell of amorphous Ga₀.₅Si₀.₅O₁.₀₇N₀.₄₆", "formula": "Ga25N23O53Si25", "method": "Quenched from the melt with the learned potential PET-MAD, which also gave the vibrations, and relaxed with its cell in r²SCAN (our DFT code). The gap with vibrations is from one snapshot, so its difference from the gap at rest is noisy. A gap is at Γ. It passes over one filled level for every 20 anions, and up to as many empty ones that are spread over fewer than ten atoms. The optical permittivity is from r²SCAN in VASP.", "check_against_measurements": {"summary": "This method failed its check, against internal photoemission from one group on 12 channels and photoemission from seven groups on silicon. Between channels, a change in the insulator's conduction edge over the channel's valence edge was 0.68 eV off (root mean square), where 0.5 was allowed and predicting no change gives 0.70. A change of insulator was 0.69 eV off for electrons, against 0.64, and 0.87 for holes, against 0.92. Without silica, both were about twice as far off as predicting no change. Against internal photoemission, the conduction edges of insulators other than silica lay 0.5 eV too low on silicon, on average, and 0.5 eV too high on germanium. Barriers for holes were 0.7 eV too high on average, and Al₂O₃'s and HfO₂'s on silicon 0.9 to 2.3 eV too high. Nine of the alloy channels weren't compared, SiGe among them. The channel's gap, which the barrier for electrons subtracts, is unchecked, as are the density, the permittivity and the bonds.", "properties": {}}, "caveats": ["By our own rule, a cell is partly crystallised if its cations' strongest Bragg peak is over half a perfect crystal's. Glassy ones have 0.15 to 0.4 of it, and some lie between.", "The hybrid's gaps of these glasses can miss those of real films by about 2 eV either way. Silica's is 9.9 eV against a measured 8.9 (Afanas'ev and Stesmans, 2000)."], "quench_ps": 13.8, "partly_crystallised": false, "density_g_cm3": 3.541, "optical_permittivity_zz": 3.067, "gap_ev": {"r2scan": 3.011, "hse06": 4.011, "dielectric_dependent_pbe0": 5.443, "dielectric_dependent_pbe0_with_vibrations": 5.045}, "cations": {"Ga": {"anions_around": 4.04, "median_bond_angstrom": 1.895}, "Si": {"anions_around": 4.0, "median_bond_angstrom": 1.65}}, "largest_force_left_ev_angstrom": 0.039, "structure_from_learned_potential": {"lattice_angstrom": [[11.928, 0.0, 0.0], [0.0, 11.928, 0.0], [0.0, 0.0, 11.928]], "sites_fractional": [["Si", 0.5401, 0.6715, 0.7182], ["N", 0.7819, 0.5745, 0.9931], ["O", 0.1755, 0.779, 0.1007], ["O", 0.8741, 0.2031, 0.968], ["O", 0.8525, 0.333, 0.6102], ["Ga", 0.3109, 0.0703, 0.1304], ["O", 0.2387, 0.4836, 0.509], ["Si", 0.5422, 0.4447, 0.6321], ["O", 0.0346, 0.4466, 0.3754], ["Ga", 0.9119, 0.1653, 0.2716], ["Si", 0.9616, 0.3757, 0.2862], ["N", 0.8845, 0.2862, 0.3846], ["O", 0.0057, 0.0401, 0.9324], ["Ga", 0.1301, 0.2739, 0.1091], ["O", 0.7598, 0.1279, 0.7444], ["Ga", 0.4756, 0.0815, 0.2906], ["Ga", 0.0832, 0.8188, 0.4328], ["N", 0.9068, 0.9557, 0.7394], ["Ga", 0.515, 0.265, 0.4614], ["Ga", 0.2742, 0.5053, 0.1849], ["Ga", 0.8347, 0.997, 0.4609], ["Ga", 0.4191, 0.023, 0.7857], ["N", 0.447, 0.7382, 0.8015], ["Si", 0.0943, 0.7179, 0.1959], ["Si", 0.7533, 0.2205, 0.0269], ["O", 0.7648, 0.1739, 0.16], ["O", 0.4849, 0.5662, 0.653], ["Ga", 0.5855, 0.0445, 0.5437], ["Si", 0.9896, 0.174, 0.9059], ["O", 0.1141, 0.9243, 0.6745], ["Ga", 0.8357, 0.5903, 0.1497], ["O", 0.438, 0.6015, 0.3965], ["O", 0.4995, 0.4149, 0.5007], ["O", 0.1693, 0.618, 0.2595], ["N", 0.6271, 0.7403, 0.3934], ["O", 0.1611, 0.4346, 0.1019], ["O", 0.6222, 0.0741, 0.3138], ["Si", 0.7954, 0.4328, 0.6818], ["Ga", 0.3756, 0.279, 0.7211], ["O", 0.2364, 0.0883, 0.5877], ["Si", 0.3177, 0.7868, 0.7679], ["N", 0.0007, 0.7304, 0.6906], ["O", 0.2595, 0.7925, 0.8967], ["Si", 0.8162, 0.442, 0.9458], ["Si", 0.6797, 0.794, 0.5246], ["N", 0.6349, 0.1935, 0.5146], ["O", 0.9517, 0.4365, 0.9499], ["N", 0.1103, 0.6793, 0.4923], ["N", 0.3279, 0.9158, 0.7084], ["O", 0.1245, 0.6036, 0.9362], ["O", 0.9728, 0.1765, 0.7688], ["N", 0.8932, 0.1224, 0.555], ["Ga", 0.1326, 0.5549, 0.4029], ["Si", 0.8813, 0.0978, 0.6992], ["O", 0.5424, 0.0616, 0.6978], ["O", 0.1053, 0.5293, 0.6676], ["O", 0.9655, 0.8896, 0.517], ["O", 0.3868, 0.2424, 0.5616], ["O", 0.2552, 0.1959, 0.3926], ["N", 0.0177, 0.2621, 0.2162], ["Si", 0.5699, 0.0472, 0.0311], ["N", 0.5262, 0.9776, 0.9079], ["Si", 0.7247, 0.6598, 0.8961], ["Ga", 0.256, 0.6729, 0.001], ["Si", 0.3122, 0.2687, 0.2873], ["O", 0.6594, 0.7637, 0.9581], ["Si", 0.3233, 0.1411, 0.4976], ["O", 0.7816, 0.4162, 0.8152], ["N", 0.7006, 0.9345, 0.5201], ["Ga", 0.373, 0.4736, 0.4281], ["O", 0.4248, 0.8094, 0.4798], ["O", 0.2385, 0.0171, 0.0028], ["N", 0.3485, 0.1597, 0.8174], ["O", 0.3437, 0.9927, 0.2629], ["N", 0.0253, 0.8363, 0.9192], ["N", 0.6435, 0.1535, 0.9665], ["O", 0.8164, 0.9214, 0.951], ["Si", 0.1794, 0.4218, 0.6216], ["O", 0.4424, 0.8044, 0.056], ["Ga", 0.2298, 0.1589, 0.9072], ["Ga", 0.7749, 0.2412, 0.4975], ["Ga", 0.3543, 0.9184, 0.4012], ["Si", 0.6788, 0.6894, 0.2667], ["O", 0.0551, 0.8112, 0.2843], ["N", 0.8416, 0.029, 0.3035], ["O", 0.7445, 0.3564, 0.025], ["Ga", 0.7381, 0.8556, 0.0643], ["Si", 0.9895, 0.8796, 0.6538], ["O", 0.5712, 0.6631, 0.1835], ["Ga", 0.039, 0.5096, 0.0488], ["O", 0.2148, 0.9038, 0.4821], ["O", 0.7698, 0.758, 0.1806], ["Ga", 0.9788, 0.2668, 0.5229], ["O", 0.9212, 0.4584, 0.1827], ["O", 0.9943, 0.6506, 0.1263], ["O", 0.1048, 0.3177, 0.581], ["Ga", 0.5127, 0.8205, 0.9221], ["Si", 0.48, 0.7263, 0.3901], ["O", 0.5953, 0.7552, 0.6262], ["Ga", 0.1565, 0.8891, 0.9816], ["O", 0.8719, 0.5435, 0.6607], ["N", 0.6596, 0.9749, 0.1209], ["Si", 0.7208, 0.0529, 0.2253], ["O", 0.6347, 0.6166, 0.803], ["O", 0.5093, 0.3519, 0.7216], ["Si", 0.2295, 0.9558, 0.6141], ["O", 0.7538, 0.5785, 0.2794], ["Si", 0.8618, 0.6753, 0.6769], ["O", 0.4183, 0.7731, 0.2726], ["O", 0.2688, 0.3871, 0.7133], ["O", 0.6763, 0.4557, 0.6217], ["Ga", 0.034, 0.7002, 0.8569], ["N", 0.356, 0.6074, 0.1003], ["N", 0.307, 0.4098, 0.3014], ["Si", 0.9308, 0.9354, 0.885], ["Ga", 0.6383, 0.088, 0.821], ["O", 0.23, 0.709, 0.6957], ["O", 0.45, 0.2398, 0.3154], ["O", 0.8276, 0.703, 0.809], ["Si", 0.1199, 0.6588, 0.6297], ["O", 0.7978, 0.7326, 0.5727], ["N", 0.4316, 0.05, 0.4593], ["N", 0.1076, 0.2346, 0.9557], ["N", 0.2683, 0.2165, 0.163], ["O", 0.4681, 0.0875, 0.1158], ["Si", 0.4462, 0.71, 0.1518]]}, "structure_after_r2scan": {"lattice_angstrom": [[12.024, -0.188, -0.251], [-0.188, 12.255, 0.146], [-0.251, 0.146, 11.515]], "sites_fractional": [["Si", 0.5377, 0.6715, 0.7171], ["N", 0.7747, 0.5685, 0.0014], ["O", 0.1805, 0.7734, 0.1002], ["O", 0.8729, 0.2093, 0.9626], ["O", 0.8496, 0.3371, 0.6099], ["Ga", 0.3131, 0.0771, 0.124], ["O", 0.236, 0.4861, 0.5101], ["Si", 0.5443, 0.449, 0.633], ["O", 0.0394, 0.4415, 0.3796], ["Ga", 0.9144, 0.1657, 0.2714], ["Si", 0.965, 0.3711, 0.2874], ["N", 0.887, 0.2837, 0.3835], ["O", 0.9962, 0.0443, 0.9443], ["Ga", 0.1304, 0.276, 0.1067], ["O", 0.762, 0.1088, 0.7437], ["Ga", 0.4792, 0.0857, 0.2905], ["Ga", 0.0772, 0.8159, 0.432], ["N", 0.9118, 0.9522, 0.739], ["Ga", 0.5175, 0.2707, 0.4659], ["Ga", 0.2732, 0.5033, 0.1818], ["Ga", 0.8349, 0.9957, 0.4622], ["Ga", 0.4161, 0.0274, 0.7856], ["N", 0.4468, 0.7344, 0.7987], ["Si", 0.096, 0.7151, 0.194], ["Si", 0.7544, 0.2207, 0.0226], ["O", 0.7682, 0.1726, 0.1594], ["O", 0.4871, 0.5651, 0.6513], ["Ga", 0.588, 0.0467, 0.5407], ["Si", 0.9861, 0.1731, 0.9069], ["O", 0.1174, 0.9237, 0.6775], ["Ga", 0.8347, 0.5837, 0.1595], ["O", 0.4252, 0.6082, 0.4114], ["O", 0.4951, 0.4151, 0.5001], ["O", 0.1694, 0.616, 0.2599], ["N", 0.6233, 0.7383, 0.3961], ["O", 0.1549, 0.4346, 0.101], ["O", 0.6265, 0.0773, 0.3137], ["Si", 0.7944, 0.4361, 0.6753], ["Ga", 0.3811, 0.2824, 0.7247], ["O", 0.2384, 0.0831, 0.5808], ["Si", 0.3207, 0.7876, 0.7652], ["N", 0.0016, 0.7307, 0.6946], ["O", 0.2622, 0.7933, 0.8947], ["Si", 0.8101, 0.4431, 0.9475], ["Si", 0.6763, 0.7986, 0.5265], ["N", 0.6353, 0.1965, 0.5187], ["O", 0.9441, 0.4431, 0.9472], ["N", 0.0945, 0.6767, 0.4925], ["N", 0.3313, 0.9158, 0.7068], ["O", 0.112, 0.6093, 0.9377], ["O", 0.9718, 0.1709, 0.7651], ["N", 0.8903, 0.1235, 0.5525], ["Ga", 0.1272, 0.5583, 0.4062], ["Si", 0.8812, 0.0886, 0.6976], ["O", 0.537, 0.0657, 0.6931], ["O", 0.1115, 0.5298, 0.6752], ["O", 0.9658, 0.8894, 0.5145], ["O", 0.3923, 0.2381, 0.5646], ["O", 0.2614, 0.1952, 0.3858], ["N", 0.0192, 0.2642, 0.2149], ["Si", 0.5698, 0.0467, 0.0298], ["N", 0.5266, 0.9752, 0.9053], ["Si", 0.7256, 0.6593, 0.9025], ["Ga", 0.2498, 0.6716, 0.9964], ["Si", 0.3201, 0.2699, 0.2808], ["O", 0.6648, 0.7635, 0.9563], ["Si", 0.3287, 0.1392, 0.4957], ["O", 0.7728, 0.4207, 0.8119], ["N", 0.6989, 0.9365, 0.5213], ["Ga", 0.3681, 0.4755, 0.4298], ["O", 0.4288, 0.8159, 0.4744], ["O", 0.2382, 0.0185, 0.9954], ["N", 0.3475, 0.16, 0.8172], ["O", 0.3461, 0.9912, 0.2555], ["N", 0.0283, 0.8427, 0.9241], ["N", 0.6435, 0.1521, 0.962], ["O", 0.8187, 0.9147, 0.9536], ["Si", 0.1815, 0.4261, 0.6292], ["O", 0.4528, 0.7966, 0.0505], ["Ga", 0.2259, 0.1634, 0.9006], ["Ga", 0.7752, 0.2375, 0.4931], ["Ga", 0.3529, 0.9223, 0.4012], ["Si", 0.6776, 0.6866, 0.2715], ["O", 0.0577, 0.8082, 0.2772], ["N", 0.8455, 0.0292, 0.3028], ["O", 0.7439, 0.352, 0.0256], ["Ga", 0.7371, 0.859, 0.0702], ["Si", 0.9923, 0.8779, 0.6569], ["O", 0.5694, 0.6509, 0.1863], ["Ga", 0.0333, 0.5106, 0.0525], ["O", 0.2129, 0.8996, 0.479], ["O", 0.7643, 0.761, 0.1891], ["Ga", 0.9766, 0.2701, 0.5327], ["O", 0.9187, 0.4566, 0.1849], ["O", 0.9902, 0.6486, 0.1265], ["O", 0.103, 0.3222, 0.5954], ["Ga", 0.5195, 0.8208, 0.9162], ["Si", 0.4757, 0.727, 0.3901], ["O", 0.5929, 0.7594, 0.6285], ["Ga", 0.1665, 0.8862, 0.9805], ["O", 0.871, 0.5472, 0.6566], ["N", 0.6597, 0.9745, 0.1213], ["Si", 0.7226, 0.0533, 0.2261], ["O", 0.6377, 0.6196, 0.8015], ["O", 0.5148, 0.357, 0.7273], ["Si", 0.2292, 0.9541, 0.6118], ["O", 0.7567, 0.5825, 0.2914], ["Si", 0.8637, 0.6745, 0.6777], ["O", 0.4184, 0.7648, 0.2638], ["O", 0.2789, 0.3899, 0.718], ["O", 0.6756, 0.4611, 0.6112], ["Ga", 0.0144, 0.7067, 0.8693], ["N", 0.3525, 0.6041, 0.0939], ["N", 0.3143, 0.406, 0.2975], ["Si", 0.9326, 0.9365, 0.8922], ["Ga", 0.6379, 0.0848, 0.8173], ["O", 0.2315, 0.7126, 0.6893], ["O", 0.4553, 0.24, 0.312], ["O", 0.8385, 0.6936, 0.8195], ["Si", 0.1163, 0.6577, 0.6351], ["O", 0.794, 0.7394, 0.5789], ["N", 0.4325, 0.052, 0.4578], ["N", 0.1073, 0.2347, 0.9501], ["N", 0.2727, 0.2198, 0.1515], ["O", 0.471, 0.0899, 0.1116], ["Si", 0.4484, 0.7008, 0.1464]]}, "run_times": ["r²SCAN and HSE06 on the channel's crystal in our DFT code (8 atoms): 59 s on 16 vCPUs (AMD EPYC).", "melt, quench and vibrations of the glass with PET-MAD, 6 runs (126 atoms): 2,041 to 3,072 s each on 4 vCPUs (AMD EPYC).", "r²SCAN relaxation of the glass in our DFT code, 6 runs (126 atoms): 145 to 223 s each on 16 vCPUs (AMD EPYC).", "levels of the glass in our DFT code, once with HSE06 and twice with dielectric-dependent PBE0, 6 runs (126 atoms): 369 to 1,123 s each on 16 vCPUs (AMD EPYC, Intel Xeon).", "melt and quench of the insulator on the channel with PET-MAD, 10 runs (315 atoms): 824 to 2,307 s each on 16 vCPUs (AMD EPYC, Intel Xeon).", "r²SCAN relaxation of the stack in our DFT code, 10 runs (315 atoms): 440 to 1,023 s each on 16 vCPUs (AMD EPYC, Intel Xeon)."]}